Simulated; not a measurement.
{"formula": "Cs2YbBrCl3", "space_group": "I4mm", "property": "electric field gradients and quadrupole couplings", "method": {"name": "r²SCAN+rVV10", "program": "dft", "known_error": "In our tests on 74 crystals, 83 quadrupole couplings of various elements lay typically 10% from the measured ones, and within 25% four times in five, though small ones can be far off."}, "notes": ["The gradients are for atoms at rest. Vzz is the tensor's principal value of largest size. A coupling is the size of eQVzz/h, for the isotope's tabulated quadrupole moment Q (Stone, IAEA, INDC(NDS)-0833, 2021). A site's number counts its element's sites in the structure's order.", "Spin–orbit coupling is left out, which can move the gradients at and beside Yb. In our tests it moved some heavy elements' by next to nothing, and Bi's in Bi₂Se₃ by over half.", "The remaining notes are on the crystal's structure and ground state.", "r²SCAN binds trivalent Yb too weakly, by about 0.6 eV for each Yb atom beyond its usual error, and divalent YbCl₂ by 0.4, in our tests against measurement.", "r²SCAN puts ytterbium's filled 4f states too high, so the real gap may be much wider than r²SCAN's.", "With spin–orbit coupling a gap in r²SCAN+rVV10 is usually too narrow, so it needn't be nearer the real one than the gap without."], "structure": {"cell": {"a": 5.339, "c": 17.509}, "sites": [["Cs", "2a", 0, 0, 0], ["Cs", "2a", 0, 0, 0.2816], ["Yb", "2a", 0, 0, 0.6343], ["Br", "2a", 0, 0, 0.7998], ["Cl", "2a", 0, 0, 0.4804], ["Cl", "4b", 0, 0.5, 0.1381]], "relaxed_in": "r²SCAN+rVV10", "starting_structure": "a calculated one from the Open Quantum Materials Database"}, "values": {"sites": {"Cs1": {"Vzz_1e21_V_per_m2": -2.24, "asymmetry": 0.0, "isotope": "133Cs", "quadrupole_coupling_size_MHz": 0.186, "highest_NQR_line_MHz": 0.04}, "Cs2": {"Vzz_1e21_V_per_m2": -0.37, "asymmetry": 0.0, "isotope": "133Cs", "quadrupole_coupling_size_MHz": 0.03, "highest_NQR_line_MHz": 0.007}, "Yb": {"Vzz_1e21_V_per_m2": null}, "Br": {"Vzz_1e21_V_per_m2": 3.41, "asymmetry": 0.0, "isotope": "79Br", "quadrupole_coupling_size_MHz": 25.4, "highest_NQR_line_MHz": 12.7}, "Cl1": {"Vzz_1e21_V_per_m2": 1.44, "asymmetry": 0.0, "Vzz_axis": "along c (towards a neighbouring Yb)", "isotope": "35Cl", "quadrupole_coupling_size_MHz": 2.84, "highest_NQR_line_MHz": 1.42}, "Cl2": {"Vzz_1e21_V_per_m2": 3.04, "asymmetry": 0.29, "Vzz_axis": "at right angles to c (towards a neighbouring Yb)", "isotope": "35Cl", "quadrupole_coupling_size_MHz": 6.0, "highest_NQR_line_MHz": 3.04}}}, "ground_state": {"method": "r²SCAN+rVV10", "program": "dft", "energy_above_hull_meV_per_atom": 10, "magnetic_order": "none"}, "notes_on_the_results": {"notes": ["In 10²¹ V/m², Vzz comes out as −0.76 (asymmetry 0.00) at Yb. That isn't given as a value, since the f shell may be partly filled, and this calculation can't be relied on for which of its orbitals are filled.", "By Löwdin's projections, Cl1's p orbital along the axis of Vzz holds 1.82 electrons, and the two across it 1.84 each on average; Cl2's p orbital along the axis of Vzz holds 1.79 electrons, and the two across it 1.81 each on average. These counts move charge from anions to cations, so they compare only between sites with like neighbours, and to about 0.03 electron. In our tests an imbalance of under 0.2 electron followed the gradient poorly."]}, "run_times": {"this_property": ["r²SCAN+rVV10 single point with electric field gradients (7 atoms, 147 k-points): 34 s on 4 vCPUs (Intel Xeon).", "r²SCAN+rVV10 single point (7 atoms, 147 k-points): 35 s on 4 vCPUs (Intel Xeon).", "Together these used 4.6 vCPU-minutes."]}}